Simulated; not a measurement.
{"formula": "LiHoO2", "space_group": "P2_1/c", "property": "electronic permittivity and Born charges", "method": {"name": "HSE06 perturbation theory, with the ions held, on the structure from r²SCAN", "program": "our DFT code", "known_error": "In our tests of HSE06 on 19 crystals without moments, the electronic permittivity was typically 2% from the measured one, and at worst 35% too low, but no tested crystal had 4f in the core."}, "notes": ["The indices and the reflectance, at normal incidence, hold well below the gap and above the vibrations, and the polarisability is by Clausius and Mossotti's relation. A single permittivity is a mean over directions, and the single index and the reflectance follow from the mean electronic permittivity. The principal indices are listed lowest first, and the birefringence is their spread.", "Tensors have x along a and y in the plane of a and b, and a Born tensor is that of the atom at its site's listed position, with a row for each direction of the field. An element's sites are numbered in the structure's order.", "The structure's stability wasn't tested in HSE06.", "The remaining notes are on the crystal's structure and ground state.", "A real form can lie above another if it is made at high pressure or temperature. DFT can also misrank two forms, as r²SCAN puts rutile above anatase, and hcp Co above bcc.", "Ho is calculated as trivalent, with its 4f electrons held in the core, so their moment and levels are left out. Its PAW file is pslibrary's, regenerated with an added f projector that was set by agreement with VASP.", "The gap in r²SCAN is usually too narrow, but the 4f levels that are left out, above all Pr's and Tb's, can really lie inside a wide gap, and make the real one narrower still."], "caution": "The crystal's structure or ground state is in some doubt; see the notes after the results.", "values": {"electronic_permittivity": 3.31, "refractive_index": 1.82, "principal_refractive_indices": [1.808, 1.815, 1.835], "birefringence": 0.026, "reflectance_below_the_gap": 0.084, "electronic_polarisability_Å3_per_formula_unit": 5.27, "electronic_permittivity_tensor": [[3.34, 0, -0.04], [0, 3.27, 0], [-0.04, 0, 3.32]], "born_charges_e": [{"site": "Li", "mean": 1.02, "tensor": [[1.01, -0.02, 0.05], [-0.01, 1.04, 0.08], [0.05, 0.07, 1.0]]}, {"site": "Ho", "mean": 3.6, "tensor": [[3.59, -0.04, 0.06], [0.02, 3.59, 0.16], [0.04, -0.1, 3.63]]}, {"site": "O1", "mean": -2.28, "tensor": [[-2.26, -0.34, -0.08], [-0.34, -2.25, -0.68], [-0.07, -0.62, -2.33]]}, {"site": "O2", "mean": -2.34, "tensor": [[-2.34, -0.39, -0.03], [-0.39, -2.37, -0.71], [-0.02, -0.8, -2.3]]}]}, "structure": {"cell": {"a": 6.144, "b": 6.086, "c": 6.236, "beta": 119.42}, "sites": [["Li", "4e", 0.2062, 0.157, 0.432], ["Ho", "4e", 0.2676, 0.6311, 0.5231], ["O", "4e", 0.0474, 0.6079, 0.7364], ["O", "4e", 0.4869, 0.1742, 0.1509]], "relaxed_in": "r²SCAN", "starting_structure": "a calculated one from the Materials Project"}, "ground_state": {"method": "r²SCAN", "program": "our DFT code", "energy_above_hull_meV_per_atom": 13, "magnetic_order_without_4f_moments": "none"}, "notes_on_the_results": {"notes": ["The remaining notes are on the crystal's structure and ground state.", "The crystal lies 13 meV per atom above another structure of this formula, one built by analogy with a form of LiDyO₂, in space group Pnma."]}, "run_times": {"this_property": ["Our DFT code, HSE06 single point (16 atoms, 16 k-points): 35 s on 16 vCPUs (AMD EPYC).", "Our DFT code, HSE06 DFPT permittivity and Born charges with their ground state (16 atoms, 16 k-points): 4.6 min on 16 vCPUs (AMD EPYC).", "Together these used 83 vCPU-minutes."]}}